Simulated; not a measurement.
{"title": "Electromigration barriers: the Si vacancy on NiSi2(111)", "crystal": {"formula": "NiSi2", "structure": "fluorite", "space group": "Fm-3m (225)", "note": "Which defect holds an excess of Si is unsure. ", "r²SCAN conventional cell's edges in Å, and its angles": [5.386, 5.386, 5.386, 90.0, 90.0, 90.0]}, "face": "An ideal cut, bare and relaxed, with no search for a reconstruction or segregation. It has Si outermost. Of this plane's 3 ideal cuts it's the lowest in r²SCAN, at the exact composition. Of the 5 densest lattice planes that were compared, this has the lowest r²SCAN surface energy, as the mean of a cut's two sides. Those cuts are all between whole layers. A face with only part of its top layer wasn't among them, and can be lower.", "method": "Plane-wave PAW DFT, in a periodic slab of 81 atoms, 7.6 Å thick, with its lowest layers held, about 15 Å of vacuum and a dipole correction, at the perfect crystal's lattice at 0 K, with no spin–orbit coupling or zero-point energy. The learned potential PET-MAD proposed the starting structures, and gives none of the values. Structures and vibrations are r²SCAN's, without spin, with 0.25 eV of Gaussian smearing and k-points about 0.18 Å⁻¹ apart. Energies are single points on an interpolated mesh that is twice as fine, extrapolated from 0.15 eV of smearing to none, each with a search for lower electronic and magnetic states at 0.32 Å⁻¹. PBEsol and RPBE take those structures, scaled to their own volumes of the crystal. The smooth cutoff's middle is 480 eV in r²SCAN and 360 eV in the others. The vibrations of the saddle of hop 2 were run separately, in 10 minutes on an H100, and aren't among its listed runs.", "lab_check": "This method missed its lab check. The main method differed from 11 measured barriers of a metal's own adatom, on faces of Al, Cu, Ir, Rh and W, by 22% on average (9 too high), and gave no value for 1 more. Our limit for passing is 20%. Vacancies, formation energies and compounds' faces are unchecked.", "our_tests": "In r²SCAN, on pure metals, larger slabs moved 47 defects' easiest barriers on average by 5% of their mean size (0.29 eV at most, and 8 by over 10%), their formation energies by 10% (0.22 eV, and 22), and 39 activation energies by 4% (0.28 eV, and 7). Denser k-points moved barriers and activation energies by under 1% on average, and δD's prefactor by up to twofold. Compounds' faces weren't tested so. A search can miss a lower form or route. ", "about": "As this defect travels it carries 1 Si atom the other way. A migration barrier is the highest saddle of the lowest route found on which the defect advances without end, over the lowest form that has the same atoms, which needn't lie on that route. How much it carries depends on its number too, so the activation energy adds its formation energy, with atoms taken from or given to the bulk. That is an effective energy at 300 °C, with the chemical potentials that the bulk's single defects set at the exact composition. δD is its number per area in equilibrium, with its vibrations' entropy, times its diffusion coefficient and an atom's volume, on a terrace with no steps or thermal expansion. Neither δD nor the activation energy is given where it forms for under 0.15 eV in this slab, since a face with so cheap a defect wouldn't stay as it was cut. Rates are from classical harmonic transition-state theory, with the forms in equilibrium with each other, and are poor for barriers under about 0.15 eV. All methods use r²SCAN's vibrations of all the free atoms, in which any mode under 0.7 THz counts as that, but for a saddle's unstable one. Diffusion is that of a walk on the listed hops. A hop with no prefactor of its own takes that of r²SCAN's limiting one, and a form with no vibrations of its own takes the entropy of r²SCAN's lowest. The walk's count of parallel paths can be threefold off. The temperatures stand for a working chip, an accelerated test and the hottest step in making its wiring, at zero pressure. The current's force isn't calculated here. Lengths are in Å, volumes in Å³, charges in e and moments in μB. Bader charges are rough, and are left out where the program found their basins unstable.", "search": {"about": "The potential tried hops of near atoms of either element into an empty site, and of two in a chain where one alone fell back. The defect had to stay within about 5 Å across, with at most three further misplaced atoms or empty sites, and no deeper than 1.6 Å. It sought no saddle over 7 eV. r²SCAN screened the likely hops by single points, and refined the lowest routes by climbing-image elastic bands.", "on the potential": {"forms": 13, "elastic bands": 24}, "in r²SCAN": {"single points": 7, "relaxations": 3, "elastic bands": 2}}, "effective formation energy of its lowest form, eV": {"RPBE": 0.6}, "supercell": [[11.4256, 0.0, 0.0], [5.7128, 9.8949, 0.0], [0.0, 0.0, 23.0]], "top layers of the clean face, in r²SCAN": {"Si": {"mean Bader charge": 0.44}}, "forms, with energies over each method's lowest": [{"form": 1, "energy, eV": {"r²SCAN": 0.0, "PBEsol": 0.0, "RPBE": 0.0}, "in r²SCAN": {"parts": [{"part": "Si vacancy", "site's depth under the top": 0.0, "neighbours": {"Ni": "3 at 2.38", "Si": "3 at 2.56"}, "neighbours in the perfect cell": {"Ni": "3 at 2.31", "Si": "3 at 2.61"}, "neighbours' mean Bader charges": {"Ni": -0.9, "Si": 0.45}}], "structure": {"elements, in order": "Si18Ni9Si35Ni18", "positions": [[0.0, 0.0, 6.5], [1.9043, 1.0994, 8.0548], [1.9043, 3.2983, 6.5], [3.8085, 4.3977, 8.0548], [3.8085, 6.5966, 6.5], [5.7128, 7.696, 8.0548], [3.8085, 0.0, 6.5], [5.7128, 1.0994, 8.0548], [5.7128, 3.2983, 6.5], [7.6171, 4.3977, 8.0548], [7.6171, 6.5966, 6.5], [9.5214, 7.696, 8.0548], [7.6171, 0.0, 6.5], [9.5214, 1.0994, 8.0548], [9.5214, 3.2983, 6.5], [11.4256, 4.3977, 8.0548], [11.4256, 6.5966, 6.5], [13.3299, 7.696, 8.0548], [3.8085, 2.1989, 7.2774], [5.7128, 5.4972, 7.2774], [7.6171, 8.7955, 7.2774], [7.6171, 2.1989, 7.2774], [9.5214, 5.4972, 7.2774], [11.4256, 8.7955, 7.2774], [11.4256, 2.1989, 7.2774], [13.3299, 5.4972, 7.2774], [15.2342, 8.7955, 7.2774], [3.8085, 2.1989, 9.5923], [0.0132, 0.0077, 11.1869], [1.933, 1.1162, 12.7917], [5.7097, 5.4944, 9.5831], [1.9179, 3.2905, 11.1696], [3.8085, 4.365, 12.7917], [5.6971, 5.4724, 14.1596], [7.6179, 8.7997, 9.5832], [3.8086, 6.5813, 11.1869], [5.7123, 7.6968, 12.748], [7.631, 8.8221, 14.1595], [7.6131, 2.1977, 9.5832], [3.8085, 0.0161, 11.1697], [5.6846, 1.116, 12.7916], [7.5873, 2.1978, 14.1594], [9.5212, 5.4973, 9.5711], [5.699, 3.2903, 11.1695], [7.6269, 4.4037, 12.7312], [9.5214, 5.4974, 14.1289], [11.4247, 8.7994, 9.5832], [7.6207, 6.5945, 11.167], [9.5216, 7.685, 12.7312], [11.4122, 8.8219, 14.1596], [11.4296, 2.1978, 9.5832], [7.604, 0.0076, 11.1869], [9.5215, 1.0988, 12.7481], [11.4551, 2.1979, 14.1595], [13.3329, 5.4944, 9.5832], [9.5213, 3.3028, 11.167], [11.4158, 4.4037, 12.7313], [13.346, 5.4724, 14.1596], [15.2341, 8.7956, 9.5947], [11.4217, 6.5945, 11.167], [13.3309, 7.6966, 12.7481], [15.2344, 8.7957, 14.1438], [1.8993, 1.0968, 10.3714], [-0.0171, -0.0097, 13.4553], [3.8085, 4.4033, 10.3714], [1.8538, 3.3277, 13.402], [5.7155, 7.6945, 10.3855], [3.8089, 6.6169, 13.4554], [5.7177, 1.0966, 10.3714], [3.8089, -0.058, 13.402], [7.6194, 4.3992, 10.3731], [5.7632, 3.3276, 13.4018], [9.5211, 7.6934, 10.3732], [7.6149, 6.5983, 13.4547], [9.5214, 1.1028, 10.3855], [7.6347, -0.0098, 13.4554], [11.423, 4.3994, 10.3732], [9.5213, 3.2958, 13.4547], [13.3271, 7.6944, 10.3856], [11.4281, 6.5982, 13.4548]]}}}, {"form": 2, "energy, eV": {"r²SCAN": 0.5, "PBEsol": 0.52, "RPBE": 0.53}, "in r²SCAN": {"parts": [{"part": "Si vacancy", "site's depth under the top": 1.4}]}}, {"form": 3, "energy, eV": {"r²SCAN": 1.27, "PBEsol": 1.29, "RPBE": 1.02}, "in r²SCAN": {"parts": [{"part": "Si vacancy", "site's depth under the top": 0.0}, {"part": "Si vacancy", "site's depth under the top": 0.0}, {"part": "Si adatom", "height over the top": 0.72, "straight beneath": "Si, 2.3 down", "neighbours": {"Si": "1 at 2.32, 1 at 2.43", "Ni": "1 at 2.44, 2 at 2.67"}}], "the parts' distances from each other": [3.81, 2.25, 2.26]}}], "hops, with energies likewise": [{"hop": 1, "from form": 1, "to form": 2, "moves": ["Si goes 2.37 Å, from Si's site to Si's site"], "saddle, eV": {"r²SCAN": 1.08, "PBEsol": 1.04, "RPBE": 1.03}, "r²SCAN Vineyard prefactor from form 1, THz": 8.9}, {"hop": 2, "from form": 1, "to form": 3, "moves": ["Si goes 2.23 Å, from Si's site to off the sites"], "saddle, eV": {"r²SCAN": 1.3, "PBEsol": 1.29, "RPBE": 1.06}, "r²SCAN Vineyard prefactor from form 1, THz": 57.0}], "directions": {"in any direction": {"the hops in one period of r²SCAN's route, each in some orientation and sense": [1, 1], "limiting hop": {"r²SCAN": 1, "PBEsol": 1, "RPBE": 1}, "migration barrier, eV": {"r²SCAN": 1.08, "PBEsol": 1.04, "RPBE": 1.03, "spread": "0.06 eV, or 5% of their mean size"}, "activation energy, with its formation, eV": {"r²SCAN": 2.02, "PBEsol": 1.81, "RPBE": 1.62, "spread": "0.40 eV, or 22% of their mean size"}, "rates": {"r²SCAN unstable mode, i THz": 4.4, "r²SCAN Vineyard prefactor from form 1, in the fixed cell, THz": 8.9, "log10 of the passages over one such saddle each way, per second, over the number of defects in the lowest form": {"100 °C": {"r²SCAN": -1.7, "PBEsol": -1.0, "RPBE": -0.9, "spread": 0.8}, "300 °C": {"r²SCAN": 3.4, "PBEsol": 3.8, "RPBE": 3.9, "spread": 0.5}, "400 °C": {"r²SCAN": 4.8, "PBEsol": 5.2, "RPBE": 5.3, "spread": 0.5}}}, "log10 of the defect's own diffusion coefficient at 300 °C, in cm²/s": {"r²SCAN": -11.7, "PBEsol": -11.3, "RPBE": -10.5}, "log10 of δD, in cm³/s": {"100 °C": {"r²SCAN": -36.2, "PBEsol": -33.9, "RPBE": -30.8, "spread": 5.4}, "300 °C": {"r²SCAN": -26.7, "PBEsol": -25.4, "RPBE": -22.9, "spread": 3.8}, "400 °C": {"r²SCAN": -24.0, "PBEsol": -23.0, "RPBE": -20.7, "spread": 3.3}}, "limiting saddle, in r²SCAN": {"moving atoms": [{"element": "Si", "off the straight line": 0.36, "neighbours": {"Ni": "2 at 2.10", "Si": "2 at 2.87"}, "Bader charge": 0.78}], "structure": {"elements, in order": "Si18Ni9Si35Ni18", "positions": [[0.0, 0.0, 6.5], [1.9043, 1.0994, 8.0548], [1.9043, 3.2983, 6.5], [3.8085, 4.3977, 8.0548], [3.8085, 6.5966, 6.5], [5.7128, 7.696, 8.0548], [3.8085, 0.0, 6.5], [5.7128, 1.0994, 8.0548], [5.7128, 3.2983, 6.5], [7.6171, 4.3977, 8.0548], [7.6171, 6.5966, 6.5], [9.5214, 7.696, 8.0548], [7.6171, 0.0, 6.5], [9.5214, 1.0994, 8.0548], [9.5214, 3.2983, 6.5], [11.4256, 4.3977, 8.0548], [11.4256, 6.5966, 6.5], [13.3299, 7.696, 8.0548], [3.8085, 2.1989, 7.2774], [5.7128, 5.4972, 7.2774], [7.6171, 8.7955, 7.2774], [7.6171, 2.1989, 7.2774], [9.5214, 5.4972, 7.2774], [11.4256, 8.7955, 7.2774], [11.4256, 2.1989, 7.2774], [13.3299, 5.4972, 7.2774], [15.2342, 8.7955, 7.2774], [3.7952, 2.1912, 9.6018], [0.0702, 0.0406, 11.2344], [2.8889, 1.6679, 13.8489], [5.7002, 5.4947, 9.5838], [1.9003, 3.2366, 11.2167], [3.8231, 4.3841, 12.7855], [5.7163, 5.4869, 14.1523], [7.6168, 8.8107, 9.5963], [3.814, 6.5864, 11.1711], [5.723, 7.7142, 12.732], [7.6341, 8.8702, 14.0303], [7.6086, 2.1893, 9.5838], [3.753, 0.0275, 11.2167], [5.7083, 1.1189, 12.7855], [7.61, 2.207, 14.1523], [9.5191, 5.4959, 9.5687], [5.6921, 3.2864, 11.1674], [7.645, 4.4138, 12.7273], [9.5323, 5.5035, 14.1473], [11.4083, 8.8041, 9.5928], [7.6174, 6.5978, 11.1615], [9.5375, 7.6642, 12.7154], [11.5014, 8.7808, 14.1668], [11.4386, 2.1912, 9.5963], [7.6109, 0.0099, 11.1711], [9.5422, 1.0991, 12.732], [11.499, 2.1761, 14.0302], [13.3287, 5.478, 9.5928], [9.5225, 3.2981, 11.1615], [11.4062, 4.4276, 12.7155], [13.3551, 5.5701, 14.1668], [15.2528, 8.8063, 9.5997], [11.4323, 6.6006, 11.1466], [13.3519, 7.7087, 12.7227], [15.2465, 8.8026, 14.1612], [1.903, 1.0988, 10.3049], [-0.0247, -0.0143, 13.5076], [3.8004, 4.3971, 10.3831], [1.8495, 3.45, 13.4741], [5.7146, 7.6916, 10.3816], [3.8239, 6.6325, 13.4522], [5.7081, 1.0928, 10.3831], [3.9125, -0.1233, 13.4741], [7.6142, 4.3961, 10.3734], [5.7784, 3.3361, 13.3988], [9.5197, 7.6846, 10.3713], [7.6256, 6.613, 13.4536], [9.5183, 1.1034, 10.3816], [7.6559, -0.0047, 13.4522], [11.4149, 4.4022, 10.3713], [9.5399, 3.2973, 13.4537], [13.3341, 7.6985, 10.3765], [11.4468, 6.6088, 13.4398]]}}}}, "for reference, copper's vacancy on (111), calculated alike": {"migration barrier, eV": {"r²SCAN": 0.74, "PBEsol": 0.75, "RPBE": 0.63}, "activation energy, with its formation, eV": {"r²SCAN": 1.61, "PBEsol": 1.68, "RPBE": 1.35}}, "doubts": ["Some of these results are doubtful; see the notes after them."], "notes_on_the_results": {"doubts": ["In r²SCAN the Si adatom on (111) forms for under 0.15 eV, so in equilibrium this face wouldn't stay as it was cut."]}, "run_times": ["r²SCAN relaxation of the crystal, and its stresses in each functional, in the DFT code (3 atoms): 18 s on 16 vCPUs (AMD EPYC).", "r²SCAN relaxation of the clean face in the DFT code (9 atoms): 10 s on 16 vCPUs (AMD EPYC).", "r²SCAN relaxation (81 atoms): 20 s on 16 vCPUs (AMD EPYC).", "r²SCAN single point, with a search for lower electronic states, in the DFT code (81 atoms): 22 s on one H100.", "PBEsol single point, with a search for lower electronic states, in the DFT code (81 atoms): 15 s on one H100.", "RPBE single point, with a search for lower electronic states, in the DFT code, 6 runs (80 to 81 atoms): 13 to 21 s each on one H200.", "r²SCAN vibrations in the DFT code (81 atoms): 29 s on one H100.", "search for forms and paths on a learned potential (80 atoms): 264 s on 16 vCPUs (AMD EPYC).", "r²SCAN single points on proposed structures in the DFT code, 2 runs (80 atoms): 9 to 16 s each on one H200.", "r²SCAN relaxation (80 atoms): 9 s on one H200.", "r²SCAN relaxation, 2 runs (80 atoms): 11 to 12 s each on one H100.", "r²SCAN climbing-image elastic band in the DFT code (80 atoms): 564 s on 16 vCPUs (AMD EPYC).", "r²SCAN climbing-image elastic band in the DFT code (80 atoms): 25 s on one H200.", "r²SCAN single point, with a search for lower electronic states, in the DFT code, 5 runs (80 atoms): 20 to 26 s each on one H200.", "PBEsol single point, with a search for lower electronic states, in the DFT code, 5 runs (80 atoms): 12 to 17 s each on one H200.", "r²SCAN vibrations in the DFT code, 2 runs (80 atoms): 106 to 260 s each on one H200."]}